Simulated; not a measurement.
{"series": "on several surfaces: GaMe₃ binds at X–H and loses Me as CH₄", "what_changes": "the surface", "about": "These values are gathered from the members' own records, and the series may have further members that aren't given here. A pair of members is compared in the methods that have both. The methods disagree on it if two put it in opposite orders, each by more than any stated margin, and it's otherwise too close to tell if one is within that margin. Signs are counted likewise. A percentage is null where the mean size is within the margin. Agreement between methods doesn't show that they're right.", "quantities": [{"quantity": "the barrier from the lowest earlier minimum on the surface to the saddle, in eV", "methods_and_checks": [{"for": ["GaN(10-10), with one NH₂ on each top Ga and one H on each top N", "TiN(111), with a full layer of NH in the places of the next N", "chlorinated α-Al₂O₃(0001), with 5.1 terminal Cl and 5.1 bridging OH per nm²", "hydroxylated anatase TiO₂(001), with 4.7 terminal OH per nm²", "hydroxylated bixbyite In₂O₃(111), with 3.4 bridging OH per nm²", "hydroxylated monoclinic HfO₂(-111), with 2.3 terminal OH, 2.3 bridging OH and 2.3 H₂O per nm²", "hydroxylated monoclinic ZrO₂(-111), with 2.3 terminal OH, 2.3 bridging OH and 2.3 H₂O per nm²", "hydroxylated monoclinic ZrO₂(-111), with 4.5 bridging OH per nm²", "hydroxylated rutile SnO₂(110), with 4.7 terminal OH and 4.7 bridging OH per nm²", "hydroxylated wurtzite ZnO(0001), with 5.6 bridging OH per nm²", "hydroxylated wurtzite ZnO(10-10), with 3.0 terminal OH, 3.0 bridging OH and 3.0 H₂O per nm²", "hydroxylated α-Al₂O₃(0001), with 15.3 bridging OH per nm²", "hydroxylated β-Ga₂O₃(010), with 5.8 terminal OH and 5.8 bridging OH per nm²"], "about": "Plane-wave PAW DFT on slabs in the DFT code, with no zero-point terms. A learned potential proposed the structures, r²SCAN+rVV10 converged them, and any other method is a single point on those. This sort of step missed our check against measurements. Against 4 measured apparent activation energies, of silanes with silica's OH and of water with Al–CH₃, with zero-point terms added, r²SCAN+rVV10 was off by 0.27 eV on average (31% of their mean size), and too low in 2. On the same structures the error was 0.26 eV (30%) in HSE06-D3(BJ), 0.28 eV (33%) in rev-vdW-DF2, 0.48 eV (56%) in RPBE. Of 5 differences over 0.3 eV between those cases, r²SCAN+rVV10 had the right sign in 3, and was off by 0.45 eV (55%) on average. One reference was measured in supercritical CO₂, and one is our slope through two measured rates. No barrier of a metal precursor, or on a nitride, was checked. As a rough test of energies, one molecule's ligand exchanges in r²SCAN+rVV10 released this share of a whole cycle's measured heat, which includes the film's condensation: 72% for Al₂O₃. RPBE has no dispersion term, so can put a state that dispersion binds, as it does a large adsorbed molecule, far too high. The methods' agreement is therefore also counted without it."}, {"for": ["Ge(100)-(2×1), with one H on each dimer atom", "Si(100)-(2×1), with one H on each dimer atom", "Si₀.₅Ge₀.₅(100)-(2×1), with one H on each dimer atom"], "about": "Plane-wave PAW DFT on slabs in the DFT code, with no zero-point terms. A learned potential proposed the structures, r²SCAN+rVV10 converged them, and any other method is a single point on those. This sort of step hasn't been checked against measurements. Where 17 of our saddles' energies from the gas were set against experiments, mostly for small molecules on silicon and metals, r²SCAN+rVV10 was off by 0.38 eV on average (70% of their mean size), and too low in 16. On the same structures the error was 0.30 eV (55%) in rev-vdW-DF2, 0.28 eV (51%) in RPBE. RPBE has no dispersion term, so can put a state that dispersion binds, as it does a large adsorbed molecule, far too high. The methods' agreement is therefore also counted without it. A value “on a cluster” is a hybrid's on the slab, corrected to the named method on a cluster that is cut from it, and so isn't independent of that hybrid's."}, {"for": ["Ge(100)-(2×1), with one OH and one H on each dimer, and every OH on the same side of the row", "Si(100)-(2×1), with one OH and one H on each dimer, and every OH on the same side of the row", "α-cristobalite SiO₂(101) with 4.9 single silanols per nm²", "β-Si₃N₄(0001) with 6.0 NH₂ and 6.0 NH per nm²"], "about": "Plane-wave PAW DFT on slabs in the DFT code, with no zero-point terms. A learned potential proposed the structures, r²SCAN+rVV10 converged them, and any other method is a single point on those. This sort of step missed our check against measurements. Against 4 measured apparent activation energies, of silanes with silica's OH and of water with Al–CH₃, with zero-point terms added, r²SCAN+rVV10 was off by 0.27 eV on average (31% of their mean size), and too low in 2. On the same structures the error was 0.26 eV (30%) in HSE06-D3(BJ), 0.28 eV (33%) in rev-vdW-DF2, 0.48 eV (56%) in RPBE. Of 5 differences over 0.3 eV between those cases, r²SCAN+rVV10 had the right sign in 3, and was off by 0.45 eV (55%) on average. One reference was measured in supercritical CO₂, and one is our slope through two measured rates. No barrier of a metal precursor, or on a nitride, was checked. As a rough test of energies, one molecule's ligand exchanges in r²SCAN+rVV10 released this share of a whole cycle's measured heat, which includes the film's condensation: 72% for Al₂O₃. RPBE has no dispersion term, so can put a state that dispersion binds, as it does a large adsorbed molecule, far too high. The methods' agreement is therefore also counted without it. A value “on a cluster” is a hybrid's on the slab, corrected to the named method on a cluster that is cut from it, and so isn't independent of that hybrid's."}], "members": [{"member": "GaN(10-10), with one NH₂ on each top Ga and one H on each top N", "note": "Its own record lists a doubt.", "r²SCAN+rVV10": 1.43, "HSE06-D3(BJ)": 1.49, "rev-vdW-DF2": 1.36, "RPBE": 1.34, "ωB97M-V": 1.63}, {"member": "Ge(100)-(2×1), with one H on each dimer atom", "r²SCAN+rVV10": 0.88, "CCSD(T) on a cluster": 1.14, "HSE06-D3(BJ)": 0.93, "rev-vdW-DF2": 0.81, "RPBE": 0.9, "ωB97M-V": 1.21}, {"member": "Ge(100)-(2×1), with one OH and one H on each dimer, and every OH on the same side of the row", "r²SCAN+rVV10": 0.99, "CCSD(T) on a cluster": 1.22, "HSE06-D3(BJ)": 1.01, "rev-vdW-DF2": 0.91, "RPBE": 0.85, "ωB97M-V": 1.21}, {"member": "Si(100)-(2×1), with one H on each dimer atom", "r²SCAN+rVV10": 1.04, "CCSD(T) on a cluster": 1.31, "HSE06-D3(BJ)": 1.08, "rev-vdW-DF2": 1.02, "RPBE": 1.17, "ωB97M-V": 1.37}, {"member": "Si(100)-(2×1), with one OH and one H on each dimer, and every OH on the same side of the row", "note": "Its own record lists a doubt.", "r²SCAN+rVV10": 0.87, "CCSD(T) on a cluster": 1.09, "HSE06-D3(BJ)": 0.9, "rev-vdW-DF2": 0.79, "RPBE": 0.55, "ωB97M-V": 1.09}, {"member": "Si₀.₅Ge₀.₅(100)-(2×1), with one H on each dimer atom", "r²SCAN+rVV10": 1.05, "CCSD(T) on a cluster": 1.33, "HSE06-D3(BJ)": 1.1, "rev-vdW-DF2": 1.02, "RPBE": 1.14, "ωB97M-V": 1.4}, {"member": "TiN(111), with a full layer of NH in the places of the next N", "r²SCAN+rVV10": 0.99, "rev-vdW-DF2": 1.0, "RPBE": 1.31}, {"member": "chlorinated α-Al₂O₃(0001), with 5.1 terminal Cl and 5.1 bridging OH per nm²", "note": "No path was found."}, {"member": "hydroxylated anatase TiO₂(001), with 4.7 terminal OH per nm²", "r²SCAN+rVV10": 0.49, "HSE06-D3(BJ)": 0.58, "rev-vdW-DF2": 0.45, "RPBE": 0.54, "ωB97M-V": 0.75}, {"member": "hydroxylated bixbyite In₂O₃(111), with 3.4 bridging OH per nm²", "note": "Its own record lists a doubt.", "r²SCAN+rVV10": 0.94, "HSE06-D3(BJ)": 1.05, "rev-vdW-DF2": 0.75, "RPBE": 0.64, "ωB97M-V": 1.18}, {"member": "hydroxylated monoclinic HfO₂(-111), with 2.3 terminal OH, 2.3 bridging OH and 2.3 H₂O per nm²", "note": "Its own record lists a doubt.", "r²SCAN+rVV10": 0.72, "HSE06-D3(BJ)": 0.73, "rev-vdW-DF2": 0.62, "RPBE": 0.45, "ωB97M-V": 0.85}, {"member": "hydroxylated monoclinic ZrO₂(-111), with 2.3 terminal OH, 2.3 bridging OH and 2.3 H₂O per nm²", "note": "Its own record lists a doubt.", "r²SCAN+rVV10": 0.74, "HSE06-D3(BJ)": 0.76, "rev-vdW-DF2": 0.65, "RPBE": 0.5, "ωB97M-V": 0.88}, {"member": "hydroxylated monoclinic ZrO₂(-111), with 4.5 bridging OH per nm²", "r²SCAN+rVV10": 0.96, "HSE06-D3(BJ)": 1.08, "rev-vdW-DF2": 0.92, "RPBE": 1.24, "ωB97M-V": 1.16}, {"member": "hydroxylated rutile SnO₂(110), with 4.7 terminal OH and 4.7 bridging OH per nm²", "note": "Its own record lists a doubt.", "r²SCAN+rVV10": 0.44, "HSE06-D3(BJ)": 0.48, "rev-vdW-DF2": 0.38, "RPBE": 0.65}, {"member": "hydroxylated wurtzite ZnO(0001), with 5.6 bridging OH per nm²", "note": "Its own record lists a doubt. Its barrier is out of a deeper well, in which a ligand has passed to the surface.", "r²SCAN+rVV10": 0.98, "HSE06-D3(BJ)": 1.05, "rev-vdW-DF2": 0.97, "RPBE": 1.08}, {"member": "hydroxylated wurtzite ZnO(10-10), with 3.0 terminal OH, 3.0 bridging OH and 3.0 H₂O per nm²", "r²SCAN+rVV10": 0.69, "HSE06-D3(BJ)": 0.76, "rev-vdW-DF2": 0.62, "RPBE": 0.58, "ωB97M-V": 0.85}, {"member": "hydroxylated α-Al₂O₃(0001), with 15.3 bridging OH per nm²", "r²SCAN+rVV10": 1.13, "HSE06-D3(BJ)": 1.18, "rev-vdW-DF2": 1.08, "RPBE": 1.21, "ωB97M-V": 1.29}, {"member": "hydroxylated β-Ga₂O₃(010), with 5.8 terminal OH and 5.8 bridging OH per nm²", "r²SCAN+rVV10": 0.77, "HSE06-D3(BJ)": 0.84, "rev-vdW-DF2": 0.74, "RPBE": 0.88, "ωB97M-V": 0.95}, {"member": "α-cristobalite SiO₂(101) with 4.9 single silanols per nm²", "r²SCAN+rVV10": 0.72, "CCSD(T) on a cluster": 0.92, "HSE06-D3(BJ)": 0.78, "rev-vdW-DF2": 0.66, "RPBE": 0.72, "ωB97M-V": 0.89}, {"member": "β-Si₃N₄(0001) with 6.0 NH₂ and 6.0 NH per nm²", "r²SCAN+rVV10": 1.38, "CCSD(T) on a cluster": 1.59, "HSE06-D3(BJ)": 1.42, "rev-vdW-DF2": 1.31, "RPBE": 1.37, "ωB97M-V": 1.57}], "agreement": {"margin": 0.03, "all methods but RPBE and CCSD(T) on a cluster": {"on_each_member's_sign": {"agree": 19, "disagree": 0}, "on_each_pair's_order": {"agree": 140, "disagree": 7, "too_close_to_tell": 24}}, "all methods": {"on_each_member's_sign": {"agree": 19, "disagree": 0}, "on_each_pair's_order": {"agree": 121, "disagree": 26, "too_close_to_tell": 24}}, "rev-vdW-DF2 against r²SCAN+rVV10": {"on_each_member's_sign": {"agree": 19, "disagree": 0}, "on_each_pair's_order": {"agree": 150, "disagree": 2, "too_close_to_tell": 19}, "mean_difference": -0.0605, "mean_absolute_difference_as_percent_of_the_mean_size": 6.8, "mean_absolute_difference_in_changes_between_members_as_percent_of_their_mean_size": 15.5}, "HSE06-D3(BJ) against r²SCAN+rVV10": {"on_each_member's_sign": {"agree": 18, "disagree": 0}, "on_each_pair's_order": {"agree": 134, "disagree": 1, "too_close_to_tell": 18}, "mean_difference": 0.0556, "mean_absolute_difference_as_percent_of_the_mean_size": 6.2, "mean_absolute_difference_in_changes_between_members_as_percent_of_their_mean_size": 11.4}, "ωB97M-V against r²SCAN+rVV10": {"on_each_member's_sign": {"agree": 16, "disagree": 0}, "on_each_pair's_order": {"agree": 103, "disagree": 3, "too_close_to_tell": 14}, "mean_difference": 0.218, "mean_absolute_difference_as_percent_of_the_mean_size": 23.5, "mean_absolute_difference_in_changes_between_members_as_percent_of_their_mean_size": 27.3}, "RPBE against r²SCAN+rVV10": {"on_each_member's_sign": {"agree": 19, "disagree": 0}, "on_each_pair's_order": {"agree": 129, "disagree": 19, "too_close_to_tell": 23}, "mean_difference": -0.00474, "mean_absolute_difference_as_percent_of_the_mean_size": 16.7, "mean_absolute_difference_in_changes_between_members_as_percent_of_their_mean_size": 76.4}, "CCSD(T) on a cluster against r²SCAN+rVV10": {"on_each_member's_sign": {"agree": 7, "disagree": 0}, "on_each_pair's_order": {"agree": 19, "disagree": 0, "too_close_to_tell": 2}, "mean_difference": 0.239, "mean_absolute_difference_as_percent_of_the_mean_size": 24.1, "mean_absolute_difference_in_changes_between_members_as_percent_of_their_mean_size": 16.0}}}, {"quantity": "the largest rise on the whole way from the reactants to the products, any desorption included, in eV", "methods_and_checks": [{"for": ["GaN(10-10), with one NH₂ on each top Ga and one H on each top N", "TiN(111), with a full layer of NH in the places of the next N", "chlorinated α-Al₂O₃(0001), with 5.1 terminal Cl and 5.1 bridging OH per nm²", "hydroxylated anatase TiO₂(001), with 4.7 terminal OH per nm²", "hydroxylated bixbyite In₂O₃(111), with 3.4 bridging OH per nm²", "hydroxylated monoclinic HfO₂(-111), with 2.3 terminal OH, 2.3 bridging OH and 2.3 H₂O per nm²", "hydroxylated monoclinic ZrO₂(-111), with 2.3 terminal OH, 2.3 bridging OH and 2.3 H₂O per nm²", "hydroxylated monoclinic ZrO₂(-111), with 4.5 bridging OH per nm²", "hydroxylated rutile SnO₂(110), with 4.7 terminal OH and 4.7 bridging OH per nm²", "hydroxylated wurtzite ZnO(0001), with 5.6 bridging OH per nm²", "hydroxylated wurtzite ZnO(10-10), with 3.0 terminal OH, 3.0 bridging OH and 3.0 H₂O per nm²", "hydroxylated α-Al₂O₃(0001), with 15.3 bridging OH per nm²", "hydroxylated β-Ga₂O₃(010), with 5.8 terminal OH and 5.8 bridging OH per nm²"], "about": "Plane-wave PAW DFT on slabs in the DFT code, with no zero-point terms. A learned potential proposed the structures, r²SCAN+rVV10 converged them, and any other method is a single point on those. This sort of step missed our check against measurements. Against 4 measured apparent activation energies, of silanes with silica's OH and of water with Al–CH₃, with zero-point terms added, r²SCAN+rVV10 was off by 0.27 eV on average (31% of their mean size), and too low in 2. On the same structures the error was 0.26 eV (30%) in HSE06-D3(BJ), 0.28 eV (33%) in rev-vdW-DF2, 0.48 eV (56%) in RPBE. Of 5 differences over 0.3 eV between those cases, r²SCAN+rVV10 had the right sign in 3, and was off by 0.45 eV (55%) on average. One reference was measured in supercritical CO₂, and one is our slope through two measured rates. No barrier of a metal precursor, or on a nitride, was checked. As a rough test of energies, one molecule's ligand exchanges in r²SCAN+rVV10 released this share of a whole cycle's measured heat, which includes the film's condensation: 72% for Al₂O₃. RPBE has no dispersion term, so can put a state that dispersion binds, as it does a large adsorbed molecule, far too high. The methods' agreement is therefore also counted without it."}, {"for": ["Ge(100)-(2×1), with one H on each dimer atom", "Si(100)-(2×1), with one H on each dimer atom", "Si₀.₅Ge₀.₅(100)-(2×1), with one H on each dimer atom"], "about": "Plane-wave PAW DFT on slabs in the DFT code, with no zero-point terms. A learned potential proposed the structures, r²SCAN+rVV10 converged them, and any other method is a single point on those. This sort of step hasn't been checked against measurements. Where 17 of our saddles' energies from the gas were set against experiments, mostly for small molecules on silicon and metals, r²SCAN+rVV10 was off by 0.38 eV on average (70% of their mean size), and too low in 16. On the same structures the error was 0.30 eV (55%) in rev-vdW-DF2, 0.28 eV (51%) in RPBE. RPBE has no dispersion term, so can put a state that dispersion binds, as it does a large adsorbed molecule, far too high. The methods' agreement is therefore also counted without it. A value “on a cluster” is a hybrid's on the slab, corrected to the named method on a cluster that is cut from it, and so isn't independent of that hybrid's."}, {"for": ["Ge(100)-(2×1), with one OH and one H on each dimer, and every OH on the same side of the row", "Si(100)-(2×1), with one OH and one H on each dimer, and every OH on the same side of the row", "α-cristobalite SiO₂(101) with 4.9 single silanols per nm²", "β-Si₃N₄(0001) with 6.0 NH₂ and 6.0 NH per nm²"], "about": "Plane-wave PAW DFT on slabs in the DFT code, with no zero-point terms. A learned potential proposed the structures, r²SCAN+rVV10 converged them, and any other method is a single point on those. This sort of step missed our check against measurements. Against 4 measured apparent activation energies, of silanes with silica's OH and of water with Al–CH₃, with zero-point terms added, r²SCAN+rVV10 was off by 0.27 eV on average (31% of their mean size), and too low in 2. On the same structures the error was 0.26 eV (30%) in HSE06-D3(BJ), 0.28 eV (33%) in rev-vdW-DF2, 0.48 eV (56%) in RPBE. Of 5 differences over 0.3 eV between those cases, r²SCAN+rVV10 had the right sign in 3, and was off by 0.45 eV (55%) on average. One reference was measured in supercritical CO₂, and one is our slope through two measured rates. No barrier of a metal precursor, or on a nitride, was checked. As a rough test of energies, one molecule's ligand exchanges in r²SCAN+rVV10 released this share of a whole cycle's measured heat, which includes the film's condensation: 72% for Al₂O₃. RPBE has no dispersion term, so can put a state that dispersion binds, as it does a large adsorbed molecule, far too high. The methods' agreement is therefore also counted without it. A value “on a cluster” is a hybrid's on the slab, corrected to the named method on a cluster that is cut from it, and so isn't independent of that hybrid's."}], "members": [{"member": "GaN(10-10), with one NH₂ on each top Ga and one H on each top N", "note": "Its own record lists a doubt.", "r²SCAN+rVV10": 1.43, "HSE06-D3(BJ)": 1.49, "rev-vdW-DF2": 1.36, "RPBE": 1.49, "ωB97M-V": 1.63}, {"member": "Ge(100)-(2×1), with one H on each dimer atom", "r²SCAN+rVV10": 0.88, "CCSD(T) on a cluster": 1.14, "HSE06-D3(BJ)": 0.93, "rev-vdW-DF2": 0.81, "RPBE": 1.26, "ωB97M-V": 1.21}, {"member": "Ge(100)-(2×1), with one OH and one H on each dimer, and every OH on the same side of the row", "r²SCAN+rVV10": 0.99, "CCSD(T) on a cluster": 1.22, "HSE06-D3(BJ)": 1.01, "rev-vdW-DF2": 0.91, "RPBE": 0.96, "ωB97M-V": 1.21}, {"member": "Si(100)-(2×1), with one H on each dimer atom", "r²SCAN+rVV10": 1.04, "CCSD(T) on a cluster": 1.31, "HSE06-D3(BJ)": 1.08, "rev-vdW-DF2": 1.02, "RPBE": 1.45, "ωB97M-V": 1.37}, {"member": "Si(100)-(2×1), with one OH and one H on each dimer, and every OH on the same side of the row", "note": "Its own record lists a doubt.", "r²SCAN+rVV10": 0.87, "CCSD(T) on a cluster": 1.09, "HSE06-D3(BJ)": 0.9, "rev-vdW-DF2": 0.79, "RPBE": 0.77, "ωB97M-V": 1.09}, {"member": "Si₀.₅Ge₀.₅(100)-(2×1), with one H on each dimer atom", "r²SCAN+rVV10": 1.05, "CCSD(T) on a cluster": 1.33, "HSE06-D3(BJ)": 1.1, "rev-vdW-DF2": 1.02, "RPBE": 1.5, "ωB97M-V": 1.4}, {"member": "TiN(111), with a full layer of NH in the places of the next N", "r²SCAN+rVV10": 0.99, "rev-vdW-DF2": 1.0, "RPBE": 1.68}, {"member": "chlorinated α-Al₂O₃(0001), with 5.1 terminal Cl and 5.1 bridging OH per nm²", "note": "No path was found."}, {"member": "hydroxylated anatase TiO₂(001), with 4.7 terminal OH per nm²", "r²SCAN+rVV10": 0.49, "HSE06-D3(BJ)": 0.58, "rev-vdW-DF2": 0.45, "RPBE": 0.54, "ωB97M-V": 0.75}, {"member": "hydroxylated bixbyite In₂O₃(111), with 3.4 bridging OH per nm²", "note": "Its own record lists a doubt.", "r²SCAN+rVV10": 0.94, "HSE06-D3(BJ)": 1.05, "rev-vdW-DF2": 0.75, "RPBE": 0.69, "ωB97M-V": 1.18}, {"member": "hydroxylated monoclinic HfO₂(-111), with 2.3 terminal OH, 2.3 bridging OH and 2.3 H₂O per nm²", "note": "Its own record lists a doubt.", "r²SCAN+rVV10": 0.72, "HSE06-D3(BJ)": 0.73, "rev-vdW-DF2": 0.62, "RPBE": 0.76, "ωB97M-V": 0.85}, {"member": "hydroxylated monoclinic ZrO₂(-111), with 2.3 terminal OH, 2.3 bridging OH and 2.3 H₂O per nm²", "note": "Its own record lists a doubt.", "r²SCAN+rVV10": 0.74, "HSE06-D3(BJ)": 0.76, "rev-vdW-DF2": 0.65, "RPBE": 0.77, "ωB97M-V": 0.88}, {"member": "hydroxylated monoclinic ZrO₂(-111), with 4.5 bridging OH per nm²", "r²SCAN+rVV10": 0.96, "HSE06-D3(BJ)": 1.08, "rev-vdW-DF2": 0.92, "RPBE": 1.24, "ωB97M-V": 1.16}, {"member": "hydroxylated rutile SnO₂(110), with 4.7 terminal OH and 4.7 bridging OH per nm²", "note": "Its own record lists a doubt.", "r²SCAN+rVV10": 0.44, "HSE06-D3(BJ)": 0.48, "rev-vdW-DF2": 0.38, "RPBE": 0.85}, {"member": "hydroxylated wurtzite ZnO(0001), with 5.6 bridging OH per nm²", "note": "Its own record lists a doubt. Its barrier is out of a deeper well, in which a ligand has passed to the surface.", "r²SCAN+rVV10": 0.98, "HSE06-D3(BJ)": 1.05, "rev-vdW-DF2": 0.97, "RPBE": 1.08}, {"member": "hydroxylated wurtzite ZnO(10-10), with 3.0 terminal OH, 3.0 bridging OH and 3.0 H₂O per nm²", "r²SCAN+rVV10": 0.69, "HSE06-D3(BJ)": 0.76, "rev-vdW-DF2": 0.62, "RPBE": 0.76, "ωB97M-V": 0.85}, {"member": "hydroxylated α-Al₂O₃(0001), with 15.3 bridging OH per nm²", "r²SCAN+rVV10": 1.13, "HSE06-D3(BJ)": 1.18, "rev-vdW-DF2": 1.08, "RPBE": 1.32, "ωB97M-V": 1.29}, {"member": "hydroxylated β-Ga₂O₃(010), with 5.8 terminal OH and 5.8 bridging OH per nm²", "r²SCAN+rVV10": 0.77, "HSE06-D3(BJ)": 0.84, "rev-vdW-DF2": 0.74, "RPBE": 0.99, "ωB97M-V": 0.95}, {"member": "α-cristobalite SiO₂(101) with 4.9 single silanols per nm²", "r²SCAN+rVV10": 0.72, "CCSD(T) on a cluster": 0.92, "HSE06-D3(BJ)": 0.78, "rev-vdW-DF2": 0.66, "RPBE": 0.8, "ωB97M-V": 0.89}, {"member": "β-Si₃N₄(0001) with 6.0 NH₂ and 6.0 NH per nm²", "r²SCAN+rVV10": 1.38, "CCSD(T) on a cluster": 1.59, "HSE06-D3(BJ)": 1.42, "rev-vdW-DF2": 1.31, "RPBE": 1.37, "ωB97M-V": 1.57}], "agreement": {"margin": 0.03, "all methods but RPBE and CCSD(T) on a cluster": {"on_each_member's_sign": {"agree": 19, "disagree": 0}, "on_each_pair's_order": {"agree": 140, "disagree": 7, "too_close_to_tell": 24}}, "all methods": {"on_each_member's_sign": {"agree": 19, "disagree": 0}, "on_each_pair's_order": {"agree": 116, "disagree": 30, "too_close_to_tell": 25}}, "rev-vdW-DF2 against r²SCAN+rVV10": {"on_each_member's_sign": {"agree": 19, "disagree": 0}, "on_each_pair's_order": {"agree": 150, "disagree": 2, "too_close_to_tell": 19}, "mean_difference": -0.0605, "mean_absolute_difference_as_percent_of_the_mean_size": 6.8, "mean_absolute_difference_in_changes_between_members_as_percent_of_their_mean_size": 15.5}, "HSE06-D3(BJ) against r²SCAN+rVV10": {"on_each_member's_sign": {"agree": 18, "disagree": 0}, "on_each_pair's_order": {"agree": 134, "disagree": 1, "too_close_to_tell": 18}, "mean_difference": 0.0556, "mean_absolute_difference_as_percent_of_the_mean_size": 6.2, "mean_absolute_difference_in_changes_between_members_as_percent_of_their_mean_size": 11.4}, "ωB97M-V against r²SCAN+rVV10": {"on_each_member's_sign": {"agree": 16, "disagree": 0}, "on_each_pair's_order": {"agree": 103, "disagree": 3, "too_close_to_tell": 14}, "mean_difference": 0.218, "mean_absolute_difference_as_percent_of_the_mean_size": 23.5, "mean_absolute_difference_in_changes_between_members_as_percent_of_their_mean_size": 27.3}, "RPBE against r²SCAN+rVV10": {"on_each_member's_sign": {"agree": 19, "disagree": 0}, "on_each_pair's_order": {"agree": 122, "disagree": 26, "too_close_to_tell": 23}, "mean_difference": 0.162, "mean_absolute_difference_as_percent_of_the_mean_size": 22.4, "mean_absolute_difference_in_changes_between_members_as_percent_of_their_mean_size": 89.1}, "CCSD(T) on a cluster against r²SCAN+rVV10": {"on_each_member's_sign": {"agree": 7, "disagree": 0}, "on_each_pair's_order": {"agree": 19, "disagree": 0, "too_close_to_tell": 2}, "mean_difference": 0.239, "mean_absolute_difference_as_percent_of_the_mean_size": 24.1, "mean_absolute_difference_in_changes_between_members_as_percent_of_their_mean_size": 16.0}}}, {"quantity": "the saddle's energy from the gas, in eV", "methods_and_checks": [{"for": ["GaN(10-10), with one NH₂ on each top Ga and one H on each top N", "TiN(111), with a full layer of NH in the places of the next N", "chlorinated α-Al₂O₃(0001), with 5.1 terminal Cl and 5.1 bridging OH per nm²", "hydroxylated anatase TiO₂(001), with 4.7 terminal OH per nm²", "hydroxylated bixbyite In₂O₃(111), with 3.4 bridging OH per nm²", "hydroxylated monoclinic HfO₂(-111), with 2.3 terminal OH, 2.3 bridging OH and 2.3 H₂O per nm²", "hydroxylated monoclinic ZrO₂(-111), with 2.3 terminal OH, 2.3 bridging OH and 2.3 H₂O per nm²", "hydroxylated monoclinic ZrO₂(-111), with 4.5 bridging OH per nm²", "hydroxylated rutile SnO₂(110), with 4.7 terminal OH and 4.7 bridging OH per nm²", "hydroxylated wurtzite ZnO(0001), with 5.6 bridging OH per nm²", "hydroxylated wurtzite ZnO(10-10), with 3.0 terminal OH, 3.0 bridging OH and 3.0 H₂O per nm²", "hydroxylated α-Al₂O₃(0001), with 15.3 bridging OH per nm²", "hydroxylated β-Ga₂O₃(010), with 5.8 terminal OH and 5.8 bridging OH per nm²"], "about": "Plane-wave PAW DFT on slabs in the DFT code, with no zero-point terms. A learned potential proposed the structures, r²SCAN+rVV10 converged them, and any other method is a single point on those. This sort of step missed our check against measurements. Against 4 measured apparent activation energies, of silanes with silica's OH and of water with Al–CH₃, with zero-point terms added, r²SCAN+rVV10 was off by 0.27 eV on average (31% of their mean size), and too low in 2. On the same structures the error was 0.26 eV (30%) in HSE06-D3(BJ), 0.28 eV (33%) in rev-vdW-DF2, 0.48 eV (56%) in RPBE. Of 5 differences over 0.3 eV between those cases, r²SCAN+rVV10 had the right sign in 3, and was off by 0.45 eV (55%) on average. One reference was measured in supercritical CO₂, and one is our slope through two measured rates. No barrier of a metal precursor, or on a nitride, was checked. As a rough test of energies, one molecule's ligand exchanges in r²SCAN+rVV10 released this share of a whole cycle's measured heat, which includes the film's condensation: 72% for Al₂O₃. RPBE has no dispersion term, so can put a state that dispersion binds, as it does a large adsorbed molecule, far too high. The methods' agreement is therefore also counted without it."}, {"for": ["Ge(100)-(2×1), with one H on each dimer atom", "Si(100)-(2×1), with one H on each dimer atom", "Si₀.₅Ge₀.₅(100)-(2×1), with one H on each dimer atom"], "about": "Plane-wave PAW DFT on slabs in the DFT code, with no zero-point terms. A learned potential proposed the structures, r²SCAN+rVV10 converged them, and any other method is a single point on those. This sort of step hasn't been checked against measurements. Where 17 of our saddles' energies from the gas were set against experiments, mostly for small molecules on silicon and metals, r²SCAN+rVV10 was off by 0.38 eV on average (70% of their mean size), and too low in 16. On the same structures the error was 0.30 eV (55%) in rev-vdW-DF2, 0.28 eV (51%) in RPBE. RPBE has no dispersion term, so can put a state that dispersion binds, as it does a large adsorbed molecule, far too high. The methods' agreement is therefore also counted without it. A value “on a cluster” is a hybrid's on the slab, corrected to the named method on a cluster that is cut from it, and so isn't independent of that hybrid's."}, {"for": ["Ge(100)-(2×1), with one OH and one H on each dimer, and every OH on the same side of the row", "Si(100)-(2×1), with one OH and one H on each dimer, and every OH on the same side of the row", "α-cristobalite SiO₂(101) with 4.9 single silanols per nm²", "β-Si₃N₄(0001) with 6.0 NH₂ and 6.0 NH per nm²"], "about": "Plane-wave PAW DFT on slabs in the DFT code, with no zero-point terms. A learned potential proposed the structures, r²SCAN+rVV10 converged them, and any other method is a single point on those. This sort of step missed our check against measurements. Against 4 measured apparent activation energies, of silanes with silica's OH and of water with Al–CH₃, with zero-point terms added, r²SCAN+rVV10 was off by 0.27 eV on average (31% of their mean size), and too low in 2. On the same structures the error was 0.26 eV (30%) in HSE06-D3(BJ), 0.28 eV (33%) in rev-vdW-DF2, 0.48 eV (56%) in RPBE. Of 5 differences over 0.3 eV between those cases, r²SCAN+rVV10 had the right sign in 3, and was off by 0.45 eV (55%) on average. One reference was measured in supercritical CO₂, and one is our slope through two measured rates. No barrier of a metal precursor, or on a nitride, was checked. As a rough test of energies, one molecule's ligand exchanges in r²SCAN+rVV10 released this share of a whole cycle's measured heat, which includes the film's condensation: 72% for Al₂O₃. RPBE has no dispersion term, so can put a state that dispersion binds, as it does a large adsorbed molecule, far too high. The methods' agreement is therefore also counted without it. A value “on a cluster” is a hybrid's on the slab, corrected to the named method on a cluster that is cut from it, and so isn't independent of that hybrid's."}], "members": [{"member": "GaN(10-10), with one NH₂ on each top Ga and one H on each top N", "note": "Its own record lists a doubt.", "r²SCAN+rVV10": 0.24, "HSE06-D3(BJ)": 0.28, "rev-vdW-DF2": 0.44, "RPBE": 1.49, "ωB97M-V": 0.47}, {"member": "Ge(100)-(2×1), with one H on each dimer atom", "r²SCAN+rVV10": 0.35, "CCSD(T) on a cluster": 0.56, "HSE06-D3(BJ)": 0.29, "rev-vdW-DF2": 0.37, "RPBE": 1.26, "ωB97M-V": 0.65}, {"member": "Ge(100)-(2×1), with one OH and one H on each dimer, and every OH on the same side of the row", "r²SCAN+rVV10": -0.07, "CCSD(T) on a cluster": 0.11, "HSE06-D3(BJ)": -0.04, "rev-vdW-DF2": 0.02, "RPBE": 0.96, "ωB97M-V": 0.12}, {"member": "Si(100)-(2×1), with one H on each dimer atom", "r²SCAN+rVV10": 0.6, "CCSD(T) on a cluster": 0.82, "HSE06-D3(BJ)": 0.53, "rev-vdW-DF2": 0.61, "RPBE": 1.45, "ωB97M-V": 0.89}, {"member": "Si(100)-(2×1), with one OH and one H on each dimer, and every OH on the same side of the row", "note": "Its own record lists a doubt.", "r²SCAN+rVV10": -0.03, "CCSD(T) on a cluster": 0.14, "HSE06-D3(BJ)": 0.0, "rev-vdW-DF2": 0.03, "RPBE": 0.77, "ωB97M-V": 0.15}, {"member": "Si₀.₅Ge₀.₅(100)-(2×1), with one H on each dimer atom", "r²SCAN+rVV10": 0.57, "CCSD(T) on a cluster": 0.78, "HSE06-D3(BJ)": 0.5, "rev-vdW-DF2": 0.59, "RPBE": 1.5, "ωB97M-V": 0.87}, {"member": "TiN(111), with a full layer of NH in the places of the next N", "r²SCAN+rVV10": 0.38, "rev-vdW-DF2": 0.51, "RPBE": 1.68}, {"member": "chlorinated α-Al₂O₃(0001), with 5.1 terminal Cl and 5.1 bridging OH per nm²", "note": "No path was found."}, {"member": "hydroxylated anatase TiO₂(001), with 4.7 terminal OH per nm²", "r²SCAN+rVV10": -0.45, "HSE06-D3(BJ)": -0.43, "rev-vdW-DF2": -0.28, "RPBE": 0.55, "ωB97M-V": -0.16}, {"member": "hydroxylated bixbyite In₂O₃(111), with 3.4 bridging OH per nm²", "note": "Its own record lists a doubt.", "r²SCAN+rVV10": -0.6, "HSE06-D3(BJ)": -0.51, "rev-vdW-DF2": -0.39, "RPBE": 0.69, "ωB97M-V": -0.35}, {"member": "hydroxylated monoclinic HfO₂(-111), with 2.3 terminal OH, 2.3 bridging OH and 2.3 H₂O per nm²", "note": "Its own record lists a doubt.", "r²SCAN+rVV10": -0.38, "HSE06-D3(BJ)": -0.38, "rev-vdW-DF2": -0.16, "RPBE": 0.76, "ωB97M-V": -0.22}, {"member": "hydroxylated monoclinic ZrO₂(-111), with 2.3 terminal OH, 2.3 bridging OH and 2.3 H₂O per nm²", "note": "Its own record lists a doubt.", "r²SCAN+rVV10": -0.38, "HSE06-D3(BJ)": -0.39, "rev-vdW-DF2": -0.16, "RPBE": 0.77, "ωB97M-V": -0.22}, {"member": "hydroxylated monoclinic ZrO₂(-111), with 4.5 bridging OH per nm²", "r²SCAN+rVV10": -0.4, "HSE06-D3(BJ)": -0.42, "rev-vdW-DF2": -0.13, "RPBE": 1.21, "ωB97M-V": -0.21}, {"member": "hydroxylated rutile SnO₂(110), with 4.7 terminal OH and 4.7 bridging OH per nm²", "note": "Its own record lists a doubt.", "r²SCAN+rVV10": -0.43, "HSE06-D3(BJ)": -0.41, "rev-vdW-DF2": -0.27, "RPBE": 0.85}, {"member": "hydroxylated wurtzite ZnO(0001), with 5.6 bridging OH per nm²", "note": "Its own record lists a doubt. Its barrier is out of a deeper well, in which a ligand has passed to the surface.", "r²SCAN+rVV10": -1.16, "HSE06-D3(BJ)": -1.17, "rev-vdW-DF2": -0.83, "RPBE": 0.27}, {"member": "hydroxylated wurtzite ZnO(10-10), with 3.0 terminal OH, 3.0 bridging OH and 3.0 H₂O per nm²", "r²SCAN+rVV10": -0.36, "HSE06-D3(BJ)": -0.23, "rev-vdW-DF2": -0.13, "RPBE": 0.76, "ωB97M-V": -0.16}, {"member": "hydroxylated α-Al₂O₃(0001), with 15.3 bridging OH per nm²", "r²SCAN+rVV10": -0.08, "HSE06-D3(BJ)": -0.06, "rev-vdW-DF2": 0.09, "RPBE": 1.32, "ωB97M-V": 0.1}, {"member": "hydroxylated β-Ga₂O₃(010), with 5.8 terminal OH and 5.8 bridging OH per nm²", "r²SCAN+rVV10": -0.34, "HSE06-D3(BJ)": -0.24, "rev-vdW-DF2": -0.13, "RPBE": 0.99, "ωB97M-V": -0.13}, {"member": "α-cristobalite SiO₂(101) with 4.9 single silanols per nm²", "r²SCAN+rVV10": -0.09, "CCSD(T) on a cluster": 0.12, "HSE06-D3(BJ)": -0.05, "rev-vdW-DF2": 0.01, "RPBE": 0.8, "ωB97M-V": 0.11}, {"member": "β-Si₃N₄(0001) with 6.0 NH₂ and 6.0 NH per nm²", "r²SCAN+rVV10": 0.31, "CCSD(T) on a cluster": 0.48, "HSE06-D3(BJ)": 0.28, "rev-vdW-DF2": 0.42, "RPBE": 1.28, "ωB97M-V": 0.52}], "agreement": {"margin": 0.03, "all methods but RPBE and CCSD(T) on a cluster": {"on_each_member's_sign": {"agree": 15, "disagree": 3, "too_close_to_tell": 1}, "on_each_pair's_order": {"agree": 141, "disagree": 6, "too_close_to_tell": 24}}, "all methods": {"on_each_member's_sign": {"agree": 6, "disagree": 12, "too_close_to_tell": 1}, "on_each_pair's_order": {"agree": 121, "disagree": 28, "too_close_to_tell": 22}}, "rev-vdW-DF2 against r²SCAN+rVV10": {"on_each_member's_sign": {"agree": 15, "disagree": 1, "too_close_to_tell": 3}, "on_each_pair's_order": {"agree": 148, "disagree": 3, "too_close_to_tell": 20}, "mean_difference": 0.154, "mean_absolute_difference_as_percent_of_the_mean_size": 40.6, "mean_absolute_difference_in_changes_between_members_as_percent_of_their_mean_size": 20.3}, "HSE06-D3(BJ) against r²SCAN+rVV10": {"on_each_member's_sign": {"agree": 17, "disagree": 0, "too_close_to_tell": 1}, "on_each_pair's_order": {"agree": 135, "disagree": 0, "too_close_to_tell": 18}, "mean_difference": 0.0139, "mean_absolute_difference_as_percent_of_the_mean_size": 11.5, "mean_absolute_difference_in_changes_between_members_as_percent_of_their_mean_size": 12.7}, "ωB97M-V against r²SCAN+rVV10": {"on_each_member's_sign": {"agree": 12, "disagree": 3, "too_close_to_tell": 1}, "on_each_pair's_order": {"agree": 104, "disagree": 3, "too_close_to_tell": 13}, "mean_difference": 0.221, "mean_absolute_difference_as_percent_of_the_mean_size": 67.4, "mean_absolute_difference_in_changes_between_members_as_percent_of_their_mean_size": 12.9}, "RPBE against r²SCAN+rVV10": {"on_each_member's_sign": {"agree": 6, "disagree": 12, "too_close_to_tell": 1}, "on_each_pair's_order": {"agree": 128, "disagree": 22, "too_close_to_tell": 21}, "mean_difference": 1.14, "mean_absolute_difference_as_percent_of_the_mean_size": 300.3, "mean_absolute_difference_in_changes_between_members_as_percent_of_their_mean_size": 51.5}, "CCSD(T) on a cluster against r²SCAN+rVV10": {"on_each_member's_sign": {"agree": 4, "disagree": 2, "too_close_to_tell": 1}, "on_each_pair's_order": {"agree": 17, "disagree": 0, "too_close_to_tell": 4}, "mean_difference": 0.196, "mean_absolute_difference_as_percent_of_the_mean_size": 67.8, "mean_absolute_difference_in_changes_between_members_as_percent_of_their_mean_size": 7.0}}}, {"quantity": "the adsorption energy, in eV", "methods_and_checks": [{"for": ["GaN(10-10), with one NH₂ on each top Ga and one H on each top N", "TiN(111), with a full layer of NH in the places of the next N", "chlorinated α-Al₂O₃(0001), with 5.1 terminal Cl and 5.1 bridging OH per nm²", "hydroxylated anatase TiO₂(001), with 4.7 terminal OH per nm²", "hydroxylated bixbyite In₂O₃(111), with 3.4 bridging OH per nm²", "hydroxylated monoclinic HfO₂(-111), with 2.3 terminal OH, 2.3 bridging OH and 2.3 H₂O per nm²", "hydroxylated monoclinic ZrO₂(-111), with 2.3 terminal OH, 2.3 bridging OH and 2.3 H₂O per nm²", "hydroxylated monoclinic ZrO₂(-111), with 4.5 bridging OH per nm²", "hydroxylated rutile SnO₂(110), with 4.7 terminal OH and 4.7 bridging OH per nm²", "hydroxylated wurtzite ZnO(0001), with 5.6 bridging OH per nm²", "hydroxylated wurtzite ZnO(10-10), with 3.0 terminal OH, 3.0 bridging OH and 3.0 H₂O per nm²", "hydroxylated α-Al₂O₃(0001), with 15.3 bridging OH per nm²", "hydroxylated β-Ga₂O₃(010), with 5.8 terminal OH and 5.8 bridging OH per nm²"], "about": "Plane-wave PAW DFT on slabs in the DFT code, with no zero-point terms. A learned potential proposed the structures, r²SCAN+rVV10 converged them, and any other method is a single point on those. This sort of step missed our check against measurements. Against 4 measured apparent activation energies, of silanes with silica's OH and of water with Al–CH₃, with zero-point terms added, r²SCAN+rVV10 was off by 0.27 eV on average (31% of their mean size), and too low in 2. On the same structures the error was 0.26 eV (30%) in HSE06-D3(BJ), 0.28 eV (33%) in rev-vdW-DF2, 0.48 eV (56%) in RPBE. Of 5 differences over 0.3 eV between those cases, r²SCAN+rVV10 had the right sign in 3, and was off by 0.45 eV (55%) on average. One reference was measured in supercritical CO₂, and one is our slope through two measured rates. No barrier of a metal precursor, or on a nitride, was checked. As a rough test of energies, one molecule's ligand exchanges in r²SCAN+rVV10 released this share of a whole cycle's measured heat, which includes the film's condensation: 72% for Al₂O₃. RPBE has no dispersion term, so can put a state that dispersion binds, as it does a large adsorbed molecule, far too high. The methods' agreement is therefore also counted without it."}, {"for": ["Ge(100)-(2×1), with one H on each dimer atom", "Si(100)-(2×1), with one H on each dimer atom", "Si₀.₅Ge₀.₅(100)-(2×1), with one H on each dimer atom"], "about": "Plane-wave PAW DFT on slabs in the DFT code, with no zero-point terms. A learned potential proposed the structures, r²SCAN+rVV10 converged them, and any other method is a single point on those. This sort of step hasn't been checked against measurements. Where 17 of our saddles' energies from the gas were set against experiments, mostly for small molecules on silicon and metals, r²SCAN+rVV10 was off by 0.38 eV on average (70% of their mean size), and too low in 16. On the same structures the error was 0.30 eV (55%) in rev-vdW-DF2, 0.28 eV (51%) in RPBE. RPBE has no dispersion term, so can put a state that dispersion binds, as it does a large adsorbed molecule, far too high. The methods' agreement is therefore also counted without it. A value “on a cluster” is a hybrid's on the slab, corrected to the named method on a cluster that is cut from it, and so isn't independent of that hybrid's."}, {"for": ["Ge(100)-(2×1), with one OH and one H on each dimer, and every OH on the same side of the row", "Si(100)-(2×1), with one OH and one H on each dimer, and every OH on the same side of the row", "α-cristobalite SiO₂(101) with 4.9 single silanols per nm²", "β-Si₃N₄(0001) with 6.0 NH₂ and 6.0 NH per nm²"], "about": "Plane-wave PAW DFT on slabs in the DFT code, with no zero-point terms. A learned potential proposed the structures, r²SCAN+rVV10 converged them, and any other method is a single point on those. This sort of step missed our check against measurements. Against 4 measured apparent activation energies, of silanes with silica's OH and of water with Al–CH₃, with zero-point terms added, r²SCAN+rVV10 was off by 0.27 eV on average (31% of their mean size), and too low in 2. On the same structures the error was 0.26 eV (30%) in HSE06-D3(BJ), 0.28 eV (33%) in rev-vdW-DF2, 0.48 eV (56%) in RPBE. Of 5 differences over 0.3 eV between those cases, r²SCAN+rVV10 had the right sign in 3, and was off by 0.45 eV (55%) on average. One reference was measured in supercritical CO₂, and one is our slope through two measured rates. No barrier of a metal precursor, or on a nitride, was checked. As a rough test of energies, one molecule's ligand exchanges in r²SCAN+rVV10 released this share of a whole cycle's measured heat, which includes the film's condensation: 72% for Al₂O₃. RPBE has no dispersion term, so can put a state that dispersion binds, as it does a large adsorbed molecule, far too high. The methods' agreement is therefore also counted without it. A value “on a cluster” is a hybrid's on the slab, corrected to the named method on a cluster that is cut from it, and so isn't independent of that hybrid's."}], "members": [{"member": "GaN(10-10), with one NH₂ on each top Ga and one H on each top N", "note": "Its own record lists a doubt.", "r²SCAN+rVV10": -1.18, "HSE06-D3(BJ)": -1.21, "rev-vdW-DF2": -0.92, "RPBE": 0.15, "ωB97M-V": -1.17}, {"member": "Ge(100)-(2×1), with one H on each dimer atom", "r²SCAN+rVV10": -0.52, "CCSD(T) on a cluster": -0.58, "HSE06-D3(BJ)": -0.64, "rev-vdW-DF2": -0.44, "RPBE": 0.37, "ωB97M-V": -0.56}, {"member": "Ge(100)-(2×1), with one OH and one H on each dimer, and every OH on the same side of the row", "r²SCAN+rVV10": -1.07, "CCSD(T) on a cluster": -1.1, "HSE06-D3(BJ)": -1.05, "rev-vdW-DF2": -0.89, "RPBE": 0.11, "ωB97M-V": -1.09}, {"member": "Si(100)-(2×1), with one H on each dimer atom", "r²SCAN+rVV10": -0.44, "CCSD(T) on a cluster": -0.49, "HSE06-D3(BJ)": -0.55, "rev-vdW-DF2": -0.42, "RPBE": 0.28, "ωB97M-V": -0.48}, {"member": "Si(100)-(2×1), with one OH and one H on each dimer, and every OH on the same side of the row", "note": "Its own record lists a doubt.", "r²SCAN+rVV10": -0.9, "CCSD(T) on a cluster": -0.95, "HSE06-D3(BJ)": -0.89, "rev-vdW-DF2": -0.75, "RPBE": 0.21, "ωB97M-V": -0.93}, {"member": "Si₀.₅Ge₀.₅(100)-(2×1), with one H on each dimer atom", "r²SCAN+rVV10": -0.49, "CCSD(T) on a cluster": -0.55, "HSE06-D3(BJ)": -0.6, "rev-vdW-DF2": -0.43, "RPBE": 0.36, "ωB97M-V": -0.53}, {"member": "TiN(111), with a full layer of NH in the places of the next N", "r²SCAN+rVV10": -0.61, "rev-vdW-DF2": -0.5, "RPBE": 0.37}, {"member": "chlorinated α-Al₂O₃(0001), with 5.1 terminal Cl and 5.1 bridging OH per nm²", "r²SCAN+rVV10": -0.46, "HSE06-D3(BJ)": -0.51, "rev-vdW-DF2": -0.35, "RPBE": 0.67, "ωB97M-V": -0.47}, {"member": "hydroxylated anatase TiO₂(001), with 4.7 terminal OH per nm²", "r²SCAN+rVV10": -0.94, "HSE06-D3(BJ)": -1.01, "rev-vdW-DF2": -0.73, "RPBE": 0.01, "ωB97M-V": -0.91}, {"member": "hydroxylated bixbyite In₂O₃(111), with 3.4 bridging OH per nm²", "note": "Its own record lists a doubt.", "r²SCAN+rVV10": -1.54, "HSE06-D3(BJ)": -1.56, "rev-vdW-DF2": -1.14, "RPBE": 0.06, "ωB97M-V": -1.54}, {"member": "hydroxylated monoclinic HfO₂(-111), with 2.3 terminal OH, 2.3 bridging OH and 2.3 H₂O per nm²", "note": "Its own record lists a doubt. In its adsorbed state a bond of the surface's own has already changed.", "r²SCAN+rVV10": -1.1, "HSE06-D3(BJ)": -1.11, "rev-vdW-DF2": -0.78, "RPBE": 0.31, "ωB97M-V": -1.07}, {"member": "hydroxylated monoclinic ZrO₂(-111), with 2.3 terminal OH, 2.3 bridging OH and 2.3 H₂O per nm²", "note": "Its own record lists a doubt. In its adsorbed state a bond of the surface's own has already changed.", "r²SCAN+rVV10": -1.13, "HSE06-D3(BJ)": -1.15, "rev-vdW-DF2": -0.82, "RPBE": 0.27, "ωB97M-V": -1.1}, {"member": "hydroxylated monoclinic ZrO₂(-111), with 4.5 bridging OH per nm²", "note": "In its adsorbed state a bond of the surface's own has already changed.", "r²SCAN+rVV10": -1.37, "HSE06-D3(BJ)": -1.5, "rev-vdW-DF2": -1.05, "RPBE": -0.03, "ωB97M-V": -1.37}, {"member": "hydroxylated rutile SnO₂(110), with 4.7 terminal OH and 4.7 bridging OH per nm²", "note": "Its own record lists a doubt.", "r²SCAN+rVV10": -0.87, "HSE06-D3(BJ)": -0.89, "rev-vdW-DF2": -0.65, "RPBE": 0.2}, {"member": "hydroxylated wurtzite ZnO(0001), with 5.6 bridging OH per nm²", "note": "Its own record lists a doubt. In its adsorbed state a bond of the surface's own has already changed. Its barrier is out of a deeper well, in which a ligand has passed to the surface.", "r²SCAN+rVV10": -1.72, "HSE06-D3(BJ)": -1.78, "rev-vdW-DF2": -1.3, "RPBE": -0.25}, {"member": "hydroxylated wurtzite ZnO(10-10), with 3.0 terminal OH, 3.0 bridging OH and 3.0 H₂O per nm²", "r²SCAN+rVV10": -1.05, "HSE06-D3(BJ)": -0.99, "rev-vdW-DF2": -0.75, "RPBE": 0.18, "ωB97M-V": -1.01}, {"member": "hydroxylated α-Al₂O₃(0001), with 15.3 bridging OH per nm²", "r²SCAN+rVV10": -1.2, "HSE06-D3(BJ)": -1.24, "rev-vdW-DF2": -0.98, "RPBE": 0.11, "ωB97M-V": -1.2}, {"member": "hydroxylated β-Ga₂O₃(010), with 5.8 terminal OH and 5.8 bridging OH per nm²", "r²SCAN+rVV10": -1.11, "HSE06-D3(BJ)": -1.08, "rev-vdW-DF2": -0.87, "RPBE": 0.11, "ωB97M-V": -1.08}, {"member": "α-cristobalite SiO₂(101) with 4.9 single silanols per nm²", "r²SCAN+rVV10": -0.8, "CCSD(T) on a cluster": -0.8, "HSE06-D3(BJ)": -0.83, "rev-vdW-DF2": -0.64, "RPBE": 0.08, "ωB97M-V": -0.79}, {"member": "β-Si₃N₄(0001) with 6.0 NH₂ and 6.0 NH per nm²", "r²SCAN+rVV10": -1.08, "CCSD(T) on a cluster": -1.11, "HSE06-D3(BJ)": -1.14, "rev-vdW-DF2": -0.89, "RPBE": -0.09, "ωB97M-V": -1.06}], "agreement": {"margin": 0.03, "all methods but RPBE and CCSD(T) on a cluster": {"on_each_member's_sign": {"agree": 20, "disagree": 0}, "on_each_pair's_order": {"agree": 163, "disagree": 4, "too_close_to_tell": 23}}, "all methods": {"on_each_member's_sign": {"agree": 2, "disagree": 16, "too_close_to_tell": 2}, "on_each_pair's_order": {"agree": 129, "disagree": 34, "too_close_to_tell": 27}}, "rev-vdW-DF2 against r²SCAN+rVV10": {"on_each_member's_sign": {"agree": 20, "disagree": 0}, "on_each_pair's_order": {"agree": 163, "disagree": 2, "too_close_to_tell": 25}, "mean_difference": 0.214, "mean_absolute_difference_as_percent_of_the_mean_size": 21.9, "mean_absolute_difference_in_changes_between_members_as_percent_of_their_mean_size": 31.6}, "HSE06-D3(BJ) against r²SCAN+rVV10": {"on_each_member's_sign": {"agree": 19, "disagree": 0}, "on_each_pair's_order": {"agree": 154, "disagree": 0, "too_close_to_tell": 17}, "mean_difference": -0.04, "mean_absolute_difference_as_percent_of_the_mean_size": 5.3, "mean_absolute_difference_in_changes_between_members_as_percent_of_their_mean_size": 15.1}, "ωB97M-V against r²SCAN+rVV10": {"on_each_member's_sign": {"agree": 17, "disagree": 0}, "on_each_pair's_order": {"agree": 120, "disagree": 0, "too_close_to_tell": 16}, "mean_difference": 0.00118, "mean_absolute_difference_as_percent_of_the_mean_size": 2.3, "mean_absolute_difference_in_changes_between_members_as_percent_of_their_mean_size": 8.7}, "RPBE against r²SCAN+rVV10": {"on_each_member's_sign": {"agree": 2, "disagree": 16, "too_close_to_tell": 2}, "on_each_pair's_order": {"agree": 130, "disagree": 32, "too_close_to_tell": 28}, "mean_difference": 1.15, "mean_absolute_difference_as_percent_of_the_mean_size": 117.8, "mean_absolute_difference_in_changes_between_members_as_percent_of_their_mean_size": 68.4}, "CCSD(T) on a cluster against r²SCAN+rVV10": {"on_each_member's_sign": {"agree": 7, "disagree": 0}, "on_each_pair's_order": {"agree": 19, "disagree": 0, "too_close_to_tell": 2}, "mean_difference": -0.04, "mean_absolute_difference_as_percent_of_the_mean_size": 5.3, "mean_absolute_difference_in_changes_between_members_as_percent_of_their_mean_size": 7.5}}}, {"quantity": "the reaction energy, in eV", "methods_and_checks": [{"for": ["GaN(10-10), with one NH₂ on each top Ga and one H on each top N", "TiN(111), with a full layer of NH in the places of the next N", "chlorinated α-Al₂O₃(0001), with 5.1 terminal Cl and 5.1 bridging OH per nm²", "hydroxylated anatase TiO₂(001), with 4.7 terminal OH per nm²", "hydroxylated bixbyite In₂O₃(111), with 3.4 bridging OH per nm²", "hydroxylated monoclinic HfO₂(-111), with 2.3 terminal OH, 2.3 bridging OH and 2.3 H₂O per nm²", "hydroxylated monoclinic ZrO₂(-111), with 2.3 terminal OH, 2.3 bridging OH and 2.3 H₂O per nm²", "hydroxylated monoclinic ZrO₂(-111), with 4.5 bridging OH per nm²", "hydroxylated rutile SnO₂(110), with 4.7 terminal OH and 4.7 bridging OH per nm²", "hydroxylated wurtzite ZnO(0001), with 5.6 bridging OH per nm²", "hydroxylated wurtzite ZnO(10-10), with 3.0 terminal OH, 3.0 bridging OH and 3.0 H₂O per nm²", "hydroxylated α-Al₂O₃(0001), with 15.3 bridging OH per nm²", "hydroxylated β-Ga₂O₃(010), with 5.8 terminal OH and 5.8 bridging OH per nm²"], "about": "Plane-wave PAW DFT on slabs in the DFT code, with no zero-point terms. A learned potential proposed the structures, r²SCAN+rVV10 converged them, and any other method is a single point on those. This sort of step missed our check against measurements. Against 4 measured apparent activation energies, of silanes with silica's OH and of water with Al–CH₃, with zero-point terms added, r²SCAN+rVV10 was off by 0.27 eV on average (31% of their mean size), and too low in 2. On the same structures the error was 0.26 eV (30%) in HSE06-D3(BJ), 0.28 eV (33%) in rev-vdW-DF2, 0.48 eV (56%) in RPBE. Of 5 differences over 0.3 eV between those cases, r²SCAN+rVV10 had the right sign in 3, and was off by 0.45 eV (55%) on average. One reference was measured in supercritical CO₂, and one is our slope through two measured rates. No barrier of a metal precursor, or on a nitride, was checked. As a rough test of energies, one molecule's ligand exchanges in r²SCAN+rVV10 released this share of a whole cycle's measured heat, which includes the film's condensation: 72% for Al₂O₃. RPBE has no dispersion term, so can put a state that dispersion binds, as it does a large adsorbed molecule, far too high. The methods' agreement is therefore also counted without it."}, {"for": ["Ge(100)-(2×1), with one H on each dimer atom", "Si(100)-(2×1), with one H on each dimer atom", "Si₀.₅Ge₀.₅(100)-(2×1), with one H on each dimer atom"], "about": "Plane-wave PAW DFT on slabs in the DFT code, with no zero-point terms. A learned potential proposed the structures, r²SCAN+rVV10 converged them, and any other method is a single point on those. This sort of step hasn't been checked against measurements. Where 17 of our saddles' energies from the gas were set against experiments, mostly for small molecules on silicon and metals, r²SCAN+rVV10 was off by 0.38 eV on average (70% of their mean size), and too low in 16. On the same structures the error was 0.30 eV (55%) in rev-vdW-DF2, 0.28 eV (51%) in RPBE. RPBE has no dispersion term, so can put a state that dispersion binds, as it does a large adsorbed molecule, far too high. The methods' agreement is therefore also counted without it. A value “on a cluster” is a hybrid's on the slab, corrected to the named method on a cluster that is cut from it, and so isn't independent of that hybrid's."}, {"for": ["Ge(100)-(2×1), with one OH and one H on each dimer, and every OH on the same side of the row", "Si(100)-(2×1), with one OH and one H on each dimer, and every OH on the same side of the row", "α-cristobalite SiO₂(101) with 4.9 single silanols per nm²", "β-Si₃N₄(0001) with 6.0 NH₂ and 6.0 NH per nm²"], "about": "Plane-wave PAW DFT on slabs in the DFT code, with no zero-point terms. A learned potential proposed the structures, r²SCAN+rVV10 converged them, and any other method is a single point on those. This sort of step missed our check against measurements. Against 4 measured apparent activation energies, of silanes with silica's OH and of water with Al–CH₃, with zero-point terms added, r²SCAN+rVV10 was off by 0.27 eV on average (31% of their mean size), and too low in 2. On the same structures the error was 0.26 eV (30%) in HSE06-D3(BJ), 0.28 eV (33%) in rev-vdW-DF2, 0.48 eV (56%) in RPBE. Of 5 differences over 0.3 eV between those cases, r²SCAN+rVV10 had the right sign in 3, and was off by 0.45 eV (55%) on average. One reference was measured in supercritical CO₂, and one is our slope through two measured rates. No barrier of a metal precursor, or on a nitride, was checked. As a rough test of energies, one molecule's ligand exchanges in r²SCAN+rVV10 released this share of a whole cycle's measured heat, which includes the film's condensation: 72% for Al₂O₃. RPBE has no dispersion term, so can put a state that dispersion binds, as it does a large adsorbed molecule, far too high. The methods' agreement is therefore also counted without it. A value “on a cluster” is a hybrid's on the slab, corrected to the named method on a cluster that is cut from it, and so isn't independent of that hybrid's."}], "members": [{"member": "GaN(10-10), with one NH₂ on each top Ga and one H on each top N", "note": "Its own record lists a doubt.", "r²SCAN+rVV10": -1.82, "HSE06-D3(BJ)": -1.85, "rev-vdW-DF2": -1.56, "RPBE": -0.57, "ωB97M-V": -1.77}, {"member": "Ge(100)-(2×1), with one H on each dimer atom", "r²SCAN+rVV10": -1.13, "CCSD(T) on a cluster": -1.13, "HSE06-D3(BJ)": -1.27, "rev-vdW-DF2": -1.15, "RPBE": -0.72, "ωB97M-V": -1.07}, {"member": "Ge(100)-(2×1), with one OH and one H on each dimer, and every OH on the same side of the row", "r²SCAN+rVV10": -1.64, "HSE06-D3(BJ)": -1.58, "rev-vdW-DF2": -1.51, "RPBE": -0.99, "ωB97M-V": -1.56}, {"member": "Si(100)-(2×1), with one H on each dimer atom", "r²SCAN+rVV10": -0.93, "CCSD(T) on a cluster": -0.92, "HSE06-D3(BJ)": -1.07, "rev-vdW-DF2": -0.94, "RPBE": -0.63, "ωB97M-V": -0.88}, {"member": "Si(100)-(2×1), with one OH and one H on each dimer, and every OH on the same side of the row", "note": "Its own record lists a doubt.", "r²SCAN+rVV10": -1.68, "CCSD(T) on a cluster": -1.69, "HSE06-D3(BJ)": -1.64, "rev-vdW-DF2": -1.56, "RPBE": -1.04, "ωB97M-V": -1.64}, {"member": "Si₀.₅Ge₀.₅(100)-(2×1), with one H on each dimer atom", "r²SCAN+rVV10": -0.95, "CCSD(T) on a cluster": -0.93, "HSE06-D3(BJ)": -1.09, "rev-vdW-DF2": -0.95, "RPBE": -0.63, "ωB97M-V": -0.88}, {"member": "TiN(111), with a full layer of NH in the places of the next N", "r²SCAN+rVV10": -1.17, "rev-vdW-DF2": -1.01, "RPBE": -0.29}, {"member": "chlorinated α-Al₂O₃(0001), with 5.1 terminal Cl and 5.1 bridging OH per nm²", "note": "Its value was withheld."}, {"member": "hydroxylated anatase TiO₂(001), with 4.7 terminal OH per nm²", "r²SCAN+rVV10": -2.17, "HSE06-D3(BJ)": -2.11, "rev-vdW-DF2": -1.97, "RPBE": -1.34, "ωB97M-V": -2.08}, {"member": "hydroxylated bixbyite In₂O₃(111), with 3.4 bridging OH per nm²", "note": "Its own record lists a doubt.", "r²SCAN+rVV10": -2.15, "HSE06-D3(BJ)": -2.19, "rev-vdW-DF2": -1.93, "RPBE": -1.34, "ωB97M-V": -2.05}, {"member": "hydroxylated monoclinic HfO₂(-111), with 2.3 terminal OH, 2.3 bridging OH and 2.3 H₂O per nm²", "note": "Its own record lists a doubt.", "r²SCAN+rVV10": -2.24, "HSE06-D3(BJ)": -2.22, "rev-vdW-DF2": -1.95, "RPBE": -1.37, "ωB97M-V": -2.23}, {"member": "hydroxylated monoclinic ZrO₂(-111), with 2.3 terminal OH, 2.3 bridging OH and 2.3 H₂O per nm²", "note": "Its own record lists a doubt.", "r²SCAN+rVV10": -2.05, "HSE06-D3(BJ)": -2.09, "rev-vdW-DF2": -1.82, "RPBE": -1.32, "ωB97M-V": -2.05}, {"member": "hydroxylated monoclinic ZrO₂(-111), with 4.5 bridging OH per nm²", "r²SCAN+rVV10": -1.99, "HSE06-D3(BJ)": -2.12, "rev-vdW-DF2": -1.73, "RPBE": -1.02, "ωB97M-V": -1.9}, {"member": "hydroxylated rutile SnO₂(110), with 4.7 terminal OH and 4.7 bridging OH per nm²", "note": "Its own record lists a doubt.", "r²SCAN+rVV10": -2.1, "HSE06-D3(BJ)": -2.06, "rev-vdW-DF2": -1.81, "RPBE": -1.15}, {"member": "hydroxylated wurtzite ZnO(0001), with 5.6 bridging OH per nm²", "note": "Its own record lists a doubt. Its barrier is out of a deeper well, in which a ligand has passed to the surface.", "r²SCAN+rVV10": -2.06, "HSE06-D3(BJ)": -2.1, "rev-vdW-DF2": -1.89, "RPBE": -1.41}, {"member": "hydroxylated wurtzite ZnO(10-10), with 3.0 terminal OH, 3.0 bridging OH and 3.0 H₂O per nm²", "r²SCAN+rVV10": -2.14, "HSE06-D3(BJ)": -2.08, "rev-vdW-DF2": -1.89, "RPBE": -1.39, "ωB97M-V": -2.1}, {"member": "hydroxylated α-Al₂O₃(0001), with 15.3 bridging OH per nm²", "r²SCAN+rVV10": -1.56, "HSE06-D3(BJ)": -1.59, "rev-vdW-DF2": -1.38, "RPBE": -0.62, "ωB97M-V": -1.54}, {"member": "hydroxylated β-Ga₂O₃(010), with 5.8 terminal OH and 5.8 bridging OH per nm²", "r²SCAN+rVV10": -2.07, "HSE06-D3(BJ)": -1.98, "rev-vdW-DF2": -1.78, "RPBE": -0.91, "ωB97M-V": -2.02}, {"member": "α-cristobalite SiO₂(101) with 4.9 single silanols per nm²", "r²SCAN+rVV10": -1.8, "HSE06-D3(BJ)": -1.7, "rev-vdW-DF2": -1.63, "RPBE": -1.04, "ωB97M-V": -1.75}, {"member": "β-Si₃N₄(0001) with 6.0 NH₂ and 6.0 NH per nm²", "r²SCAN+rVV10": -0.95, "CCSD(T) on a cluster": -0.99, "HSE06-D3(BJ)": -1.01, "rev-vdW-DF2": -0.9, "RPBE": -0.48, "ωB97M-V": -0.92}], "agreement": {"margin": 0.03, "all methods but RPBE and CCSD(T) on a cluster": {"on_each_member's_sign": {"agree": 19, "disagree": 0}, "on_each_pair's_order": {"agree": 140, "disagree": 10, "too_close_to_tell": 21}}, "all methods": {"on_each_member's_sign": {"agree": 19, "disagree": 0}, "on_each_pair's_order": {"agree": 119, "disagree": 28, "too_close_to_tell": 24}}, "rev-vdW-DF2 against r²SCAN+rVV10": {"on_each_member's_sign": {"agree": 19, "disagree": 0}, "on_each_pair's_order": {"agree": 153, "disagree": 2, "too_close_to_tell": 16}, "mean_difference": 0.171, "mean_absolute_difference_as_percent_of_the_mean_size": 10.1, "mean_absolute_difference_in_changes_between_members_as_percent_of_their_mean_size": 22.3}, "HSE06-D3(BJ) against r²SCAN+rVV10": {"on_each_member's_sign": {"agree": 18, "disagree": 0}, "on_each_pair's_order": {"agree": 127, "disagree": 4, "too_close_to_tell": 22}, "mean_difference": -0.0178, "mean_absolute_difference_as_percent_of_the_mean_size": 4.0, "mean_absolute_difference_in_changes_between_members_as_percent_of_their_mean_size": 18.5}, "ωB97M-V against r²SCAN+rVV10": {"on_each_member's_sign": {"agree": 16, "disagree": 0}, "on_each_pair's_order": {"agree": 108, "disagree": 0, "too_close_to_tell": 12}, "mean_difference": 0.0519, "mean_absolute_difference_as_percent_of_the_mean_size": 3.0, "mean_absolute_difference_in_changes_between_members_as_percent_of_their_mean_size": 6.3}, "RPBE against r²SCAN+rVV10": {"on_each_member's_sign": {"agree": 19, "disagree": 0}, "on_each_pair's_order": {"agree": 128, "disagree": 20, "too_close_to_tell": 23}, "mean_difference": 0.755, "mean_absolute_difference_as_percent_of_the_mean_size": 44.0, "mean_absolute_difference_in_changes_between_members_as_percent_of_their_mean_size": 56.6}, "CCSD(T) on a cluster against r²SCAN+rVV10": {"on_each_member's_sign": {"agree": 5, "disagree": 0}, "on_each_pair's_order": {"agree": 7, "disagree": 0, "too_close_to_tell": 3}, "mean_difference": -0.004, "mean_absolute_difference_as_percent_of_the_mean_size": 1.4, "mean_absolute_difference_in_changes_between_members_as_percent_of_their_mean_size": 8.3}}}]}